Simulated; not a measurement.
{"formula": "Ca2MnTaO6", "space_group": "P-1", "property": "Bader charges", "method": {"name": "r²SCAN+U (U = 1.7 eV on Mn), with Bader's analysis of the density", "program": "our DFT code", "known_error": "In our tests on over 100 crystals, our DFT code's and VASP's mean charges of an element differed by 0.01 e in the median, and by about 0.3 e at most, in perchlorates, where our DFT code's match a calculation with all the electrons."}, "notes": ["A Bader charge is not an oxidation state: in a salt it's usually smaller, and in an alloy it also counts how the atoms share the space.", "Our own script averages the atoms' charges, and gives any maximum of the density on a bond between two like atoms of a non-metal or metalloid to those atoms.", "The values leave out spin–orbit coupling.", "The remaining notes are on the crystal's structure and ground state.", "In our tests on oxides, the gap in r²SCAN with a U missed measured ones by 0.5 eV on average, and was about as often too wide as too narrow.", "r²SCAN+U can choose the wrong magnetic order, or give one to a crystal that really has none."], "caution": "The crystal's structure or ground state is in some doubt; see the notes after the results.", "values": {"mean_charges_e": {"Ca": 1.61, "Mn": 1.86, "Ta": 2.97, "O": -1.34}, "mean_basin_volumes_Å3": {"Ca": 11.4, "Mn": 7.9, "Ta": 8.8, "O": 12.9}}, "structure": {"cell": {"a": 5.494, "b": 5.646, "c": 7.575, "alpha": 89.64, "beta": 89.79, "gamma": 85.92}, "sites": [["Ca", "2i", -0.0003, 0.4499, 0.7515], ["Ca", "2i", 0.4838, 0.0511, 0.2501], ["Mn", "1a", 0, 0, 0], ["Mn", "1h", 0.5, 0.5, 0.5], ["Ta", "1b", 0, 0, 0.5], ["Ta", "1e", 0.5, 0.5, 0], ["O", "2i", 0.0893, 0.0281, 0.7539], ["O", "2i", 0.1833, 0.2791, 0.4501], ["O", "2i", 0.2172, 0.3146, 0.0436], ["O", "2i", 0.2955, 0.8009, 0.0449], ["O", "2i", 0.3033, 0.7937, 0.4541], ["O", "2i", 0.4137, 0.5292, 0.7455]], "relaxed_in": "r²SCAN+U (U = 1.7 eV on Mn)", "starting_structure": "a guess, made by putting other elements into another crystal's structure, and relaxing or resizing it with learned potentials"}, "ground_state": {"method": "r²SCAN+U", "program": "our DFT code", "energy_above_hull_meV_per_atom": 0, "magnetic_order": "antiferromagnetic"}, "notes_on_the_results": {"notes": ["The remaining notes are on the crystal's structure and ground state.", "In rougher runs, whose k-points may differ, another magnetic order lies only 1.3 meV per Mn above the one that is given, and has a gap in r²SCAN+U that is about 0.4 eV narrower."]}, "run_times": {"this_property": ["Our DFT code, r²SCAN+U single point with Bader charges (40 atoms, 96 k-points, spin-polarised): 2.5 min on 16 vCPUs (AMD EPYC)."]}}